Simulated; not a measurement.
{"formula": "LiInZrBr6", "space_group": "P-31c", "property": "orbital make-up of the electronic states", "method": {"name": "r²SCAN+rVV10, with Löwdin's projections of the states", "program": "our DFT code", "known_error": "In our tests on 61 crystals, our DFT code and VASP agreed within 0.05 eV on a centre and 1 point on a share nine times in ten, but another choice of orbitals often changes a share by 10 to 60% of itself, and typically moves a centre by 0.1 eV, or by 0.3 for an early metal's d and 0.7 for a metal's p."}, "notes": ["Our DFT code projects the states on free atoms' orbitals, made orthogonal by Löwdin's method, and our own script averages over energy, so counts and shares are approximate.", "A shell's centre is the mean energy of the middle 80% of its filled states, over all its element's atoms, and its marks are the means around their 10% and 90% points. Its count includes its share of the bonds, so a formally empty shell has one too.", "Energies are from the valence-band top, and states are counted down to −17 eV. A shell may have gaps between its marks, so its centre is a mean and needn't be a level. Weight in a distant band can pull a mark far out, and the centre too.", "The shares of the highest filled and the lowest empty state are means over any states that are degenerate with them. Those within 0.3 eV can differ, since a flatter band nearby can outweigh that state.", "The rest of the states lies in shells that aren't named, such as most elements' outer s, or in no orbital, as between the atoms. Most metals' empty p shells aren't projected on, so their neighbours' counts and shares take in part of that weight.", "These states are calculated without spin–orbit coupling, which would split Br 4p and In 5p.", "The remaining notes are on the crystal's structure and ground state.", "The gap of a halide in r²SCAN+rVV10 is typically 25 to 35% too narrow, by our tests."], "structure": {"cell": {"a": 6.94, "c": 13.577}, "sites": [["Li", "2c", "1/3", "2/3", 0.25], ["In", "2b", 0, 0, 0], ["Zr", "2d", "2/3", "1/3", 0.25], ["Br", "12i", 0.0082, 0.3777, 0.6368]], "relaxed_in": "r²SCAN+rVV10", "starting_structure": "a calculated one from the Alexandria database"}, "values": {"filled_shells": {"In 5s": {"electrons_per_atom": 1.9, "centre_eV": -2.52, "lower_mark_eV": -5.1, "upper_mark_eV": -0.4}, "In 5p": {"electrons_per_atom": 0.8, "centre_eV": null, "lower_mark_eV": null, "upper_mark_eV": -2.2}, "Zr 4d": {"electrons_per_atom": 2.5, "centre_eV": null, "lower_mark_eV": null, "upper_mark_eV": -2.2}, "Br 4p": {"electrons_per_atom": 5.4, "centre_eV": -2.89, "lower_mark_eV": -4.3, "upper_mark_eV": -1.8}}, "shares_within_0.3_eV_of_the_valence_band_top_percent": {"Br 4p": 49, "In 5s": 45, "Zr 4d": 2, "the rest": 3}, "shares_within_0.3_eV_of_the_conduction_band_bottom_percent": {"Zr 4d": 78, "Br 4p": 13, "In 5p": 5, "the rest": 4}, "shares_of_the_highest_filled_state_percent": {"Br 4p": 52, "In 5s": 46, "the rest": 2}, "shares_of_the_lowest_empty_state_percent": {"Zr 4d": 78, "In 5p": 11, "Br 4p": 7, "the rest": 3}}, "ground_state": {"method": "r²SCAN+rVV10", "program": "our DFT code", "energy_above_hull_meV_per_atom": 36, "magnetic_order": "none"}, "notes_on_the_results": {"notes": ["Part of In 5p lies far down, among the s bands, which pull its lower mark down to −15.1 eV, and can pull its centre too, which comes out at −5.54 eV, so neither is given as a value.", "Part of Zr 4d lies far down, among the s bands, which pull its lower mark down to −10.8 eV, and can pull its centre too, which comes out at −3.96 eV, so neither is given as a value."]}, "run_times": {"this_property": ["Our DFT code, r²SCAN+rVV10 single point with density of states (18 atoms, 48 k-points, 324-point k-mesh for the density of states): 35 s on 16 vCPUs (Intel Xeon)."]}}